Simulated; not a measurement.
{"property": "XPS core-level shifts at a defect", "host": "wurtzite ZnO", "formula": "ZnO", "space_group": "P6_3mc", "defect": "In on a site of Zn next to a vacancy of O", "symbol": "In_Zn–v_O(+1)", "charge": 1, "series": ["Core-level shifts of In in wurtzite ZnO", "Core-level shifts of the host's atoms around a guest on a site of Zn next to a vacancy of O in wurtzite ZnO"], "method": "Every value is calculated by DFT, and not measured, in the plane-wave PAW program VASP 6.6.1. The cell has 140 sites, on a lattice from r²SCAN in our DFT code, with one mean-value k-point, a cutoff of 410 eV, a finer grid for the density than usual and the PAW files In_d, O and Zn. The start is the lowest state of this charge in an earlier search of many sites, shapes and spins, in r²SCAN and HSE06. Its relaxation is in the meta-GGA r²SCAN, as a closed shell. That state's bonds, charges and core levels are used to choose at most three atoms, within 5.5 Å of the defect. On that structure, r²SCAN, the screened hybrid HSE06 and the GGA PBEsol give each one's binding energy as the difference of two total energies (ΔSCF), without and with a whole core hole. Its electron leaves the cell, the valence electrons relax, and the atoms and the other core electrons are held. The hole has no spin, and there is no spin–orbit coupling. Such an energy holds a constant of the PAW file, so only its shift is given, from a reference in the same supercell. Our own code aligns each cell with the perfect one by its far atoms' core levels, and takes out the potential of a charged defect's images, as Kumagai and Oba's point charges (Phys. Rev. B 89, 195205) in the crystal's calculated static permittivity. Bader charges are from critic2, with the smooth valence density summed in the whole density's basins, so they can differ from all-electron ones. The warm-ups start from neutral atoms' density, which in a charged cell draws a harmless warning from VASP's mixer (BRMIX).", "definitions": "A positive shift is to a higher binding energy. It's that between two peaks of one sample, with one Fermi level, in the limit of few defects. A defect that moves the Fermi level also moves all the peaks together, which isn't counted. A charged defect's own potential is counted, with no screening by free carriers or by a nearby defect of the other sign. The initial-state part is from the Kohn–Sham core level in the ground state, and the screening part is the rest, which is negative where the electrons screen the hole better than at the reference. The final state is the one that an SCF with a closed shell reached, and there are no satellites, widths or intensities. Few atoms lie beside a dilute defect, so a shift doesn't show that its peak could be seen. A small v is a vacancy.", "lab_check": "This method missed its lab check, whose mark was a mean miss of 25%. On 36 shifts of a host's atom with one or two known bonds changed, r²SCAN's mean miss was 0.63 eV, or 56% of the measured shifts' mean size (59% in HSE06 and 52% in PBEsol). Of the 34 that were measured at 0.3 eV or more, it gave 33 the right sign and 1 almost no shift, but it gave the smaller shift of Si–H in silicon the wrong sign. All are lines of O, C, Si, Ge or As, so no metal's line was checked, and none was measured at a lone defect in a bulk crystal. They are of the same bond at a surface, at an interface or in a film, where its strain, screening and charge differ. Our shift was too large in 13 of the 14 where our defect was charged (mostly O–H), and too small in 15 of the 22 where it was neutral. On 6 shifts between two forms of a guest, mostly in heavily doped or implanted samples, r²SCAN's mean miss was 2.55 eV (89%), with every sign right. Most of that miss is from two shifts in SiO₂ between forms of opposite charge, which it made about 2.5 times too large.", "known_error": "In our tests in r²SCAN, a cell about twice as large moved 35 shifts at 16 charged defects by a mean 0.02 eV (1.5% of their mean size) and at most 0.08, and 12 shifts at 6 neutral ones by a mean 0.04 eV (6%) and at most 0.15, at a deep defect in silicon. A cutoff of 600 eV with harder PAW files for the light elements moved 20 shifts by a mean 0.01 eV (0.7%). Like atoms' core levels in the perfect cells differ by up to 0.04 eV, and mostly by under 0.01, so a shift of under 0.1 eV means little. Searching 61 defects again, with three times the random moves, found a lower state at 7 of their 183 stable charges (4%).", "notes": ["Any electrons in the empty site are counted in its neighbours' Bader charges, and can be shared out unevenly among like atoms, so only their sum is reliable."], "lines": [{"line": "In 3d", "atom": "In1", "which": "the defect's own In", "neighbours_in_r²SCAN": "3 O at 2.13 to 2.15 Å", "Bader_charge_in_r²SCAN_e": 1.07, "against": "the line of In_Zn(+1) in the same crystal", "shift_eV": {"r²SCAN": -0.34, "HSE06": -0.4, "PBEsol": -0.29}, "agreement_between_methods": "The three methods agree on the sign. They span 0.11 eV, or 32% of their mean size.", "parts_in_r²SCAN_eV": {"initial_state": 0.11, "screening": -0.45}, "alignment_and_images_included_in_r²SCAN_eV": -0.03, "reference_sites_in_r²SCAN": [{"neighbours": "4 O at 2.06 to 2.07 Å", "Bader_charge_e": 1.8}]}, {"line": "O 1s", "atom": "O5", "which": "the O whose bonds the defect changes most, or one of several such, which is on or near a site of its own, 2.1 Å from the nearest part of the defect", "neighbours_in_r²SCAN": "3 Zn at 1.99 to 2.00 Å and 1 In at 2.13 Å", "Bader_charge_in_r²SCAN_e": -1.27, "against": "the line of O in the perfect crystal", "shift_eV": {"r²SCAN": 0.42, "HSE06": 0.45, "PBEsol": 0.4}, "agreement_between_methods": "The three methods agree on the sign. They span 0.05 eV, or 12% of their mean size.", "parts_in_r²SCAN_eV": {"initial_state": 0.58, "screening": -0.16}, "alignment_and_images_included_in_r²SCAN_eV": 0.44, "reference_sites_in_r²SCAN": [{"neighbours": "4 Zn at 1.97 to 1.98 Å", "Bader_charge_e": -1.27}]}, {"line": "Zn 2p", "atom": "Zn2", "which": "the Zn whose bonds the defect changes most, or one of several such, which is on or near a site of its own, 2.0 Å from the nearest part of the defect", "neighbours_in_r²SCAN": "3 O at 1.94 to 1.96 Å", "Bader_charge_in_r²SCAN_e": 1.08, "against": "the line of Zn in the perfect crystal", "shift_eV": {"r²SCAN": 0.89, "HSE06": 0.92, "PBEsol": 0.86}, "agreement_between_methods": "The three methods agree on the sign. They span 0.06 eV, or 7% of their mean size.", "parts_in_r²SCAN_eV": {"initial_state": 1.41, "screening": -0.52}, "alignment_and_images_included_in_r²SCAN_eV": 0.44, "reference_sites_in_r²SCAN": [{"neighbours": "4 O at 1.97 to 1.98 Å", "Bader_charge_e": 1.27}]}], "structure_in_r²SCAN": {"shape": "One In lies 0.45 Å from a 4-fold site of Zn, with 3 O at 2.13 to 2.15 Å. A 4-fold site of O is empty, 1.52 Å from the In.", "largest_force_eV_per_Å": 0.02, "triplet_above_the_closed_shell_at_this_structure_and_k_point_eV": 2.13, "nearest_and_most_shifted_atoms": {"columns": "atom, x, y and z (Å from the defect's middle), Bader charge (e), and initial-state shift (eV; In 3d, O 1s and Zn 2p) from its own site in the perfect crystal, or for one of the defect's own atoms from its reference", "rows": ["In1 0.627 -0.362 0.238 +1.07 +0.11", "Zn2 -0.625 2.236 0.398 +1.08 +1.41", "Zn3 -2.255 -0.578 0.399 +1.09 +1.42", "Zn4 -0.632 0.366 -2.324 +1.12 +1.41", "O5 0.963 -2.409 -0.250 -1.27 +0.58", "O6 2.571 0.368 -0.248 -1.27 +0.57", "O7 0.964 -0.557 2.349 -1.27 +0.55", "O8 1.000 -0.573 -2.819 -1.27 +0.59", "O9 -2.230 -0.562 2.357 -1.26 +0.51", "Zn10 -0.643 0.374 3.068 +1.27 +0.49", "O11 -0.627 2.215 2.357 -1.27 +0.50", "O12 -2.240 -0.570 -2.827 -1.27 +0.54", "O13 -2.220 3.129 -0.240 -1.27 +0.51", "O14 -0.624 2.226 -2.831 -1.27 +0.53", "O15 -3.825 0.359 -0.236 -1.27 +0.51", "O16 0.979 3.145 -0.240 -1.27 +0.50"]}, "references": {"In_Zn(+1)": "One In lies on a 4-fold site of Zn, with 4 O at 2.06 to 2.07 Å."}, "primitive_cell_Å": ["3.2354 0.0000 0.0000", "-1.6177 2.8020 0.0000", "0.0000 0.0000 5.2115"], "supercell_matrix": [[2, 4, -1], [1, -3, -1], [-4, -3, -1]], "nearest_image_Å": 12.4}, "run_times": ["r²SCAN relaxation in VASP, with core levels and a triplet's single point, 2 runs (139 to 140 atoms): 555 to 1,000 s each on 16 vCPUs (AMD EPYC).", "r²SCAN relaxation of the perfect cell in VASP, with core levels (140 atoms): 606 s on 16 vCPUs (AMD EPYC).", "r²SCAN single point in VASP, and its Bader charges in critic2, 3 runs (139 to 140 atoms): 420 to 525 s each on 16 vCPUs (AMD EPYC, Intel Xeon).", "r²SCAN single points without a core hole and with each, in VASP, from a semilocal warm-up, 4 runs (139 to 140 atoms): 648 to 2,375 s each on 16 vCPUs (AMD EPYC).", "HSE06 single point without a core hole, in VASP, from a semilocal warm-up, 3 runs (139 to 140 atoms): 999 to 1,754 s each on 16 vCPUs (AMD EPYC, Intel Xeon).", "HSE06 single point with a core hole, in VASP, from a semilocal warm-up, 6 runs (139 to 140 atoms): 1,057 to 2,189 s each on 16 vCPUs (AMD EPYC, Intel Xeon).", "PBEsol single points without a core hole and with each, in VASP, from a semilocal warm-up, 4 runs (139 to 140 atoms): 512 to 1,091 s each on 16 vCPUs (AMD EPYC).", "PBEsol single point without a core hole, in VASP, from a semilocal warm-up (140 atoms): 241 s on 16 vCPUs (AMD EPYC)."]}